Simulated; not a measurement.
{"series": "Ions by the loss of F from InHₙF, in the gas", "what_changes": "the number of H ligands, n", "about": "These values are gathered from the members' own records, and the series may have further members that aren't given here. A pair of members is compared in the methods that have both. The methods disagree on it if two put it in opposite orders, each by more than any stated margin, and it's otherwise too close to tell if one is within that margin. Signs are counted likewise. A percentage is null where the mean size is within the margin. Agreement between methods doesn't show that they're right.", "quantities": [{"quantity": "the threshold at 0 K of dissociative attachment, with the electron on what is lost, in eV", "methods_and_checks": ["A threshold is the least energy that an electron has to bring for the parts at rest, with no barrier or resonance calculated, and a negative one means that the step gives out energy. Single points in PySCF, in a triple-zeta basis with diffuse functions (quadruple zeta for CCSD(T)), on ωB97X-D3(BJ) structures, with a shared spin–orbit shift and, unless the value is vertical, zero-point energy. A member may never have been made. Each ion has the lowest form that any start reached. Other isomers weren't searched for, and may lie lower. Thresholds of attachment aren't checked against measurements."], "members": [{"member": "e⁻ + InF → In + F⁻", "ωB97M-V": 2.01, "PBE0-D3(BJ)": 2.0, "r²SCAN-D4": 2.1, "B2GP-PLYP-D3(BJ)": 2.0, "CCSD(T)": 2.03}, {"member": "e⁻ + InHF → InH + F⁻", "ωB97M-V": 0.25, "PBE0-D3(BJ)": 0.34, "r²SCAN-D4": 0.53, "B2GP-PLYP-D3(BJ)": 0.2, "CCSD(T)": 0.21}, {"member": "e⁻ + InH2F → InH2 + F⁻", "ωB97M-V": 1.76, "PBE0-D3(BJ)": 1.71, "r²SCAN-D4": 1.76, "B2GP-PLYP-D3(BJ)": 1.72, "CCSD(T)": 1.79}], "agreement": {"margin": 0.05, "all methods": {"on_each_member's_sign": {"agree": 3, "disagree": 0}, "on_each_pair's_order": {"agree": 3, "disagree": 0}}, "PBE0-D3(BJ) against ωB97M-V": {"on_each_member's_sign": {"agree": 3, "disagree": 0}, "on_each_pair's_order": {"agree": 3, "disagree": 0}, "mean_difference": 0.01, "mean_absolute_difference_as_percent_of_the_mean_size": 3.7, "mean_absolute_difference_in_changes_between_members_as_percent_of_their_mean_size": 8.0}, "r²SCAN-D4 against ωB97M-V": {"on_each_member's_sign": {"agree": 3, "disagree": 0}, "on_each_pair's_order": {"agree": 3, "disagree": 0}, "mean_difference": 0.123, "mean_absolute_difference_as_percent_of_the_mean_size": 9.2, "mean_absolute_difference_in_changes_between_members_as_percent_of_their_mean_size": 15.9}, "B2GP-PLYP-D3(BJ) against ωB97M-V": {"on_each_member's_sign": {"agree": 3, "disagree": 0}, "on_each_pair's_order": {"agree": 3, "disagree": 0}, "mean_difference": -0.0333, "mean_absolute_difference_as_percent_of_the_mean_size": 2.5, "mean_absolute_difference_in_changes_between_members_as_percent_of_their_mean_size": 2.3}, "CCSD(T) against ωB97M-V": {"on_each_member's_sign": {"agree": 3, "disagree": 0}, "on_each_pair's_order": {"agree": 3, "disagree": 0}, "mean_difference": 0.00333, "mean_absolute_difference_as_percent_of_the_mean_size": 2.2, "mean_absolute_difference_in_changes_between_members_as_percent_of_their_mean_size": 4.0}}}, {"quantity": "the threshold at 0 K of dissociative ionisation, in eV", "methods_and_checks": ["A threshold is the least energy that an electron has to bring for the parts at rest, with no barrier or resonance calculated, and a negative one means that the step gives out energy. Single points in PySCF, in a triple-zeta basis with diffuse functions (quadruple zeta for CCSD(T)), on ωB97X-D3(BJ) structures, with a shared spin–orbit shift and, unless the value is vertical, zero-point energy. A member may never have been made. Each ion has the lowest form that any start reached. Other isomers weren't searched for, and may lie lower. The check that follows covers only the members that are marked as within it. On 16 measured thresholds of dissociative ionisation (of halomethanes, three hydrides and three carbonyls), ωB97M-V is off by a mean of 0.25 eV (2.1%), which passes the limit of 3% that was set beforehand, as do its trends."], "members": [{"member": "e⁻ + InF → In⁺ + F + 2 e⁻", "ωB97M-V": 11.11, "PBE0-D3(BJ)": 11.04, "r²SCAN-D4": 11.3, "B2GP-PLYP-D3(BJ)": 11.09, "CCSD(T)": 11.13}, {"member": "e⁻ + InHF → InH⁺ + F + 2 e⁻", "ωB97M-V": 11.61, "PBE0-D3(BJ)": 11.48, "r²SCAN-D4": 11.7, "B2GP-PLYP-D3(BJ)": 11.5, "CCSD(T)": 11.59}, {"member": "e⁻ + InH2F → InH2⁺ + F + 2 e⁻", "ωB97M-V": 11.75, "PBE0-D3(BJ)": 11.64, "r²SCAN-D4": 11.85, "B2GP-PLYP-D3(BJ)": 11.72, "CCSD(T)": 11.81}], "agreement": {"margin": 0.05, "all methods": {"on_each_member's_sign": {"agree": 3, "disagree": 0}, "on_each_pair's_order": {"agree": 3, "disagree": 0}}, "PBE0-D3(BJ) against ωB97M-V": {"on_each_member's_sign": {"agree": 3, "disagree": 0}, "on_each_pair's_order": {"agree": 3, "disagree": 0}, "mean_difference": -0.103, "mean_absolute_difference_as_percent_of_the_mean_size": 0.9, "mean_absolute_difference_in_changes_between_members_as_percent_of_their_mean_size": 9.4}, "r²SCAN-D4 against ωB97M-V": {"on_each_member's_sign": {"agree": 3, "disagree": 0}, "on_each_pair's_order": {"agree": 3, "disagree": 0}, "mean_difference": 0.127, "mean_absolute_difference_as_percent_of_the_mean_size": 1.1, "mean_absolute_difference_in_changes_between_members_as_percent_of_their_mean_size": 15.6}, "B2GP-PLYP-D3(BJ) against ωB97M-V": {"on_each_member's_sign": {"agree": 3, "disagree": 0}, "on_each_pair's_order": {"agree": 3, "disagree": 0}, "mean_difference": -0.0533, "mean_absolute_difference_as_percent_of_the_mean_size": 0.5, "mean_absolute_difference_in_changes_between_members_as_percent_of_their_mean_size": 14.1}, "CCSD(T) against ωB97M-V": {"on_each_member's_sign": {"agree": 3, "disagree": 0}, "on_each_pair's_order": {"agree": 3, "disagree": 0}, "mean_difference": 0.02, "mean_absolute_difference_as_percent_of_the_mean_size": 0.3, "mean_absolute_difference_in_changes_between_members_as_percent_of_their_mean_size": 12.5}}}, {"quantity": "the threshold at 0 K of dissociative attachment, with the electron on what remains, in eV", "methods_and_checks": ["A threshold is the least energy that an electron has to bring for the parts at rest, with no barrier or resonance calculated, and a negative one means that the step gives out energy. Single points in PySCF, in a triple-zeta basis with diffuse functions (quadruple zeta for CCSD(T)), on ωB97X-D3(BJ) structures, with a shared spin–orbit shift and, unless the value is vertical, zero-point energy. A member may never have been made. Each ion has the lowest form that any start reached. Other isomers weren't searched for, and may lie lower. Thresholds of attachment aren't checked against measurements."], "members": [{"member": "e⁻ + InF → In⁻ + F", "note": "One determinant may give only part of the spin–orbit lowering of the free In⁻, so thresholds that produce it may be too high.", "ωB97M-V": 5.11, "PBE0-D3(BJ)": 4.85, "r²SCAN-D4": 4.94, "B2GP-PLYP-D3(BJ)": 5.12, "CCSD(T)": 5.07}, {"member": "e⁻ + InHF → InH⁻ + F", "ωB97M-V": 3.32, "PBE0-D3(BJ)": 3.19, "r²SCAN-D4": 3.36, "B2GP-PLYP-D3(BJ)": 3.31, "CCSD(T)": 3.26}, {"member": "e⁻ + InH2F → InH2⁻ + F", "ωB97M-V": 3.74, "PBE0-D3(BJ)": 3.62, "r²SCAN-D4": 3.74, "B2GP-PLYP-D3(BJ)": 3.75, "CCSD(T)": 3.72}], "agreement": {"margin": 0.05, "all methods": {"on_each_member's_sign": {"agree": 3, "disagree": 0}, "on_each_pair's_order": {"agree": 3, "disagree": 0}}, "PBE0-D3(BJ) against ωB97M-V": {"on_each_member's_sign": {"agree": 3, "disagree": 0}, "on_each_pair's_order": {"agree": 3, "disagree": 0}, "mean_difference": -0.17, "mean_absolute_difference_as_percent_of_the_mean_size": 4.2, "mean_absolute_difference_in_changes_between_members_as_percent_of_their_mean_size": 7.8}, "r²SCAN-D4 against ωB97M-V": {"on_each_member's_sign": {"agree": 3, "disagree": 0}, "on_each_pair's_order": {"agree": 3, "disagree": 0}, "mean_difference": -0.0433, "mean_absolute_difference_as_percent_of_the_mean_size": 1.7, "mean_absolute_difference_in_changes_between_members_as_percent_of_their_mean_size": 11.7}, "B2GP-PLYP-D3(BJ) against ωB97M-V": {"on_each_member's_sign": {"agree": 3, "disagree": 0}, "on_each_pair's_order": {"agree": 3, "disagree": 0}, "mean_difference": 0.00333, "mean_absolute_difference_as_percent_of_the_mean_size": 0.2, "mean_absolute_difference_in_changes_between_members_as_percent_of_their_mean_size": 1.1}, "CCSD(T) against ωB97M-V": {"on_each_member's_sign": {"agree": 3, "disagree": 0}, "on_each_pair's_order": {"agree": 3, "disagree": 0}, "mean_difference": -0.04, "mean_absolute_difference_as_percent_of_the_mean_size": 1.0, "mean_absolute_difference_in_changes_between_members_as_percent_of_their_mean_size": 2.2}}}]}